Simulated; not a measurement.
{"formula": "MoIr0.5Rh0.5", "space_group": "Pmma", "property": "random alloy", "of": {"alloy": "MoIr1-xRhx", "x": 0.5}, "method": {"name": "r²SCAN on a special quasirandom cell of 60 atoms, at 0 K and without the entropy of mixing", "program": "The DFT code, and icet 4.0 for the arrangement", "known_error": "We have no test on such alloys, and in our tests on eight alloys of two metals, the mixing energy missed the measured or fitted one by 17 meV per atom on average, and by 48 in Cu–Au."}, "notes": ["Neither end member was found to have moments, and the cell was calculated without spin.", "The distances are means over each shared site's 12 nearest atoms.", "The formation energy is relative to bcc Mo, fcc Rh and fcc Ir.", "Our list of phases has no other structure of this formula, so none was compared."], "values": {"mixing_energy_meV_per_atom": -3.6, "interaction_parameter_eV_per_shared_site": -0.029, "formation_energy_eV_per_atom": -0.27, "density_g_per_cm3": 13.84, "volume_Å3_per_atom": 14.61, "volume_above_vegards_law_percent": 0.0, "mean_nearest_neighbour_distances_Å": {"Mo–Ir": 2.74, "Mo–Rh": 2.74, "Ir–Ir": 2.77, "Ir–Rh": 2.76, "Rh–Rh": 2.75}}, "structure": {"cell": {"a": 4.42, "b": 2.748, "c": 4.812}, "sites": [["Mo", "2e", 0.25, 0, 0.1711], [{"Ir": 0.5, "Rh": 0.5}, "2f", 0.25, 0.5, 0.6749]], "relaxed_in": "r²SCAN", "starting_structure": "one between the relaxed MoIr and MoRh, both begun in the structure of MoIr, which is a measured one from the Crystallography Open Database"}, "ground_state": {"method": "r²SCAN", "program": "dft", "energy_above_hull_meV_per_atom": 0}, "notes_on_the_results": {"notes": ["The mixing energy takes the end members on the cell's own k-points, and would be −3.5 meV per atom with them on their usual meshes. In our tests on small cells of metals, the k-points left errors of up to 4 meV per atom in the mixing energy.", "The structure is the supercell's average, in MoIr's symmetry, and the atoms lie up to 0.02 Å from its sites. A learned potential took the relaxation's first steps, and DFT finished it."]}, "run_times": {"this_property": ["r²SCAN single point, 31 runs: from 3 s (4 atoms, 540 k-points, light settings) to 21 s (4 atoms, 1,875 k-points) on 4 vCPUs (AMD EPYC), summing to 4.2 min.", "r²SCAN single point (60 atoms, 5×5×5 k-mesh): 3.8 min on 16 vCPUs (AMD EPYC).", "r²SCAN relaxation, 2 runs (4 atoms, 648 k-points): 7 s (5 steps) and 9 s (4 steps) on 4 vCPUs (AMD EPYC).", "r²SCAN relaxation, 3 runs: from 15 s (4 atoms, 3,520 k-points, 5 steps) to 4.8 min (60 atoms, 60 k-points, 5 steps) on 16 vCPUs (AMD EPYC), summing to 5.4 min.", "r²SCAN single point with band energies, 2 runs (4 atoms): 11 s (672 k-points, bands at 576 k-points) and 16 s (720 k-points, bands at 569 k-points) on 4 vCPUs (AMD EPYC).", "r²SCAN single point with density of states (4 atoms, 2,592 k-points): 15 s on 4 vCPUs (AMD EPYC).", "r²SCAN+SOC single point with density of states (4 atoms, 2,592 k-points): 17 s on 16 vCPUs (AMD EPYC).", "The learned potential PET-MAD, first guess at the structure, which DFT may not use (4 atoms): 9 s on 4 vCPUs (AMD EPYC).", "The learned potential PET-MAD, relaxations of the shaken end members, with the choice of their supercell (60 atoms): 22 s on 4 vCPUs (AMD EPYC).", "icet and the learned potential PET-MAD, search for a special quasirandom structure, and its relaxation to start DFT from (60 atoms): 29 s on 4 vCPUs (AMD EPYC).", "Together these used 2.9 vCPU-hours.", "Of these, the runs added for a random alloy's supercell (methods run: r²SCAN, a learned potential) used 2.9 vCPU-hours.", "A calculation may also rest on runs that weren't added for it.", "Its runs, timed or not, include those on its pure end members."]}}